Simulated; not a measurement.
{"formula": "MnCrAsO6", "space_group": "P4_2nm", "property": "Raman spectrum", "method": {"name": "harmonic modes at Γ, from force constants by displacements in r²SCAN+U", "program": "The DFT code, with our own scripts for the modes and their symmetries", "known_error": "In our tests on 11 magnets with a gap, ten of them with a U, half of 62 measured Raman lines were met within 1.2%, and nine in ten within 3.8%."}, "notes": ["Only a few kinds of bond are examined in naming a mode's motion, so it may also stretch others.", "Scattering by magnons is left out.", "The remaining notes are on the crystal's structure and ground state.", "In our tests on oxides, the gap in r²SCAN with a U missed measured ones by 0.5 eV on average, and was about as often too wide as too narrow.", "r²SCAN+U can choose the wrong magnetic order, or give one to a crystal that really has none."], "values": {"lines_allowed_by_symmetry": 34, "strongest_line_cm-1": null, "strongest_line_percent_of_area": null, "strongest_line_efficiency_1e-9_per_cm_per_sr": null, "total_efficiency_1e-9_per_cm_per_sr": null, "lines": [{"frequency_cm-1": 132, "symmetry": "B1", "kinetic_energy_and_motion": "O 100%"}, {"frequency_cm-1": 167, "symmetry": "E", "kinetic_energy_and_motion": "As 61%, Mn 17%, O 16%"}, {"frequency_cm-1": 214, "symmetry": "E", "kinetic_energy_and_motion": "Cr 51%, Mn 31%, O 17%"}, {"frequency_cm-1": 242, "symmetry": "B2", "kinetic_energy_and_motion": "As 45%, Cr 24%, Mn 21%"}, {"frequency_cm-1": 300, "symmetry": "E", "kinetic_energy_and_motion": "O 42%, Cr 34%, As 17%"}, {"frequency_cm-1": 314, "symmetry": "E", "kinetic_energy_and_motion": "O 74%"}, {"frequency_cm-1": 327, "symmetry": "E", "kinetic_energy_and_motion": "O 51%, As 44%"}, {"frequency_cm-1": 335, "symmetry": "B2", "kinetic_energy_and_motion": "As 34%, Cr 29%, O 28%"}, {"frequency_cm-1": 343, "symmetry": "B2", "kinetic_energy_and_motion": "Mn 46%, Cr 26%, O 26%"}, {"frequency_cm-1": 344, "symmetry": "E", "kinetic_energy_and_motion": "O 47%, Cr 30%, Mn 21%"}, {"frequency_cm-1": 349, "symmetry": "E", "kinetic_energy_and_motion": "O 54%, Mn 35%"}, {"frequency_cm-1": 364, "symmetry": "B1", "kinetic_energy_and_motion": "O 100%"}, {"frequency_cm-1": 386, "symmetry": "E", "kinetic_energy_and_motion": "Mn 37%, Cr 31%, As 25%"}, {"frequency_cm-1": 394, "symmetry": "A1", "kinetic_energy_and_motion": "Cr 60%, As 31%"}, {"frequency_cm-1": 410, "symmetry": "A1", "kinetic_energy_and_motion": "Mn 58%, As 35%"}, {"frequency_cm-1": 431, "symmetry": "B1", "kinetic_energy_and_motion": "O 100%"}, {"frequency_cm-1": 530, "symmetry": "E", "kinetic_energy_and_motion": "O 96%"}, {"frequency_cm-1": 538, "symmetry": "A1", "kinetic_energy_and_motion": "O 69%; stretches Mn–O"}, {"frequency_cm-1": 542, "symmetry": "E", "kinetic_energy_and_motion": "O 92%; stretches Mn–O and As–O"}, {"frequency_cm-1": 576, "symmetry": "E", "kinetic_energy_and_motion": "O 93%; stretches As–O"}, {"frequency_cm-1": 587, "symmetry": "A1", "kinetic_energy_and_motion": "O 94%; stretches As–O"}, {"frequency_cm-1": 590, "symmetry": "E", "kinetic_energy_and_motion": "O 96%"}, {"frequency_cm-1": 597, "symmetry": "B2", "kinetic_energy_and_motion": "O 91%"}, {"frequency_cm-1": 607, "symmetry": "B2", "kinetic_energy_and_motion": "O 98%; stretches As–O"}, {"frequency_cm-1": 617, "symmetry": "E", "kinetic_energy_and_motion": "O 92%"}, {"frequency_cm-1": 636, "symmetry": "A1", "kinetic_energy_and_motion": "O 98%"}, {"frequency_cm-1": 665, "symmetry": "E", "kinetic_energy_and_motion": "O 87%; stretches As–O"}, {"frequency_cm-1": 677, "symmetry": "A1", "kinetic_energy_and_motion": "O 100%"}, {"frequency_cm-1": 705, "symmetry": "B2", "kinetic_energy_and_motion": "O 76%"}, {"frequency_cm-1": 730, "symmetry": "B2", "kinetic_energy_and_motion": "O 77%; stretches Mn–O"}, {"frequency_cm-1": 774, "symmetry": "B2", "kinetic_energy_and_motion": "O 93%; stretches As–O and Mn–O"}, {"frequency_cm-1": 775, "symmetry": "A1", "kinetic_energy_and_motion": "O 99%; stretches Mn–O and As–O"}, {"frequency_cm-1": 804, "symmetry": "A1", "kinetic_energy_and_motion": "O 99%"}, {"frequency_cm-1": 823, "symmetry": "B2", "kinetic_energy_and_motion": "O 100%"}], "optical_modes_by_where_symmetry_allows_them": {"Raman": "3B1 + 9B2", "Raman and infrared": "8A1 + 14E", "neither Raman nor infrared": "3A2"}}, "structure": {"cell": {"a": 4.422, "c": 8.652}, "sites": [["Mn", "2a", 0, 0, 0], ["Cr", "2a", 0, 0, 0.3294], ["As", "2a", 0, 0, 0.6639], ["O", "4c", 0.1861, 0.1861, 0.8267], ["O", "4c", 0.1942, 0.1942, 0.5061], ["O", "4c", 0.2041, 0.2041, 0.1601]], "relaxed_in": "r²SCAN+U (U = 1.7 eV on Mn and 1 eV on Cr)", "starting_structure": "a calculated one from the Alexandria database"}, "ground_state": {"method": "r²SCAN+U", "program": "dft", "energy_above_hull_meV_per_atom": 1, "magnetic_order": "ferrimagnetic"}, "notes_on_the_results": {"notes": ["The lines' areas aren't calculated. The DFT code gives a magnet's only in a GGA, and in PBEsol without a U this one has no gap, or almost none.", "A separate calculation of its harmonic spectrum, by frozen waves, found no imaginary mode at its own wavevectors."]}, "run_times": {"this_property": ["r²SCAN+U finite-difference Γ-point phonons with their ground state (18 atoms, 128 k-points, spin-polarised): 3.5 min on 16 vCPUs (AMD EPYC).", "PBEsol single point (18 atoms, 75 k-points, spin-polarised): 15 s on 4 vCPUs (Intel Xeon).", "Together these used 56 vCPU-minutes."]}}